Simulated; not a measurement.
{"formula": "K2AcNpS4", "space_group": "P2/m", "property": "refractive index and optical absorption", "method": {"name": "r²SCAN+rVV10 by independent particles, moved to HSE06's gap, without excitons, local fields, phonons or spin–orbit coupling", "program": "dft", "known_error": "We have no test on magnets, and in our tests on 54 other crystals with direct gaps over 1.2 eV, it missed the refractive index measured below the gap by 3% on average."}, "notes": ["In a magnet one shift for all transitions is crude, and those within an ion's own shell, which colour many such crystals, are missing. With Np, spin–orbit coupling could lower the edge by anything from almost nothing to about 1.2 eV, and no value from this spectrum is corrected for that. If p, d or f levels of Np form a band edge, spin–orbit coupling mixes them, which can brighten a weak or forbidden transition, though not one that parity forbids, and can shrink the spread between polarisations. r²SCAN+rVV10 misplaces the f levels of Np, so the transitions from or to them are unreliable.", "Spin–orbit coupling, which is left out, splits a partly filled f shell, and may change the gap and this spectrum markedly.", "The onsets share the error of HSE06's gap. We have no test on such magnets, and in our tests on four magnetic dioxides of actinides HSE06 missed the measured gap by 0.3 eV on average.", "The remaining notes are on the crystal's structure and ground state.", "A partly filled 5f shell has several states in r²SCAN, and a calculation can end in one that is up to 0.1 eV per atom above the lowest, with another gap and another ranking of the magnetic orders.", "The ground state's moments on neptunium are the spins alone, without the orbital moments that spin–orbit coupling brings. The real moments on neptunium, and their order, may be quite different, or they may vanish.", "r²SCAN puts the filled 5f levels of neptunium too high and the empty ones too low, so the real gap may be much wider than r²SCAN's.", "With spin–orbit coupling a gap in r²SCAN+rVV10 is usually too narrow, so it needn't be nearer the real one than the gap without.", "r²SCAN+rVV10 can choose the wrong magnetic order, or give one to a crystal that really has none."], "caution": "Some of these results are doubtful; see the notes after them.", "values": {"refractive_index_at_long_wavelengths": 2.17, "electronic_permittivity": 4.73, "refractive_index_at_589_nm": 2.37, "refractive_index_at_589_nm_by_polarisation": {"perpendicular to the ab plane": 2.15, "along b": 2.42, "along a": 2.54}, "birefringence_at_long_wavelengths": 0.199, "birefringence_at_589_nm": 0.388, "abbe_number": null, "onset_of_direct_absorption_at_1_per_μm_eV": 2.23, "onset_above_band_gap_eV": 0.33, "onset_of_direct_absorption_at_10_per_μm_eV": 2.64, "direct_absorption_at_589_nm_per_μm": 0.67, "efficiency_of_an_ideal_solar_cell_0.5_μm_thick_by_direct_absorption_percent": 19.2}, "structure": {"cell": {"a": 7.426, "b": 4.277, "c": 7.694, "beta": 108.7}, "sites": [["K", "1a", 0, 0, 0], ["K", "1e", 0.5, 0.5, 0], ["Ac", "1f", 0, 0.5, 0.5], ["Np", "1g", 0.5, 0, 0.5], ["S", "2m", 0.2515, 0, 0.7164], ["S", "2n", 0.2743, 0.5, 0.2896]], "relaxed_in": "r²SCAN+rVV10", "starting_structure": "a calculated one from the Alexandria database"}, "ground_state": {"method": "r²SCAN+rVV10", "program": "dft", "energy_above_hull_meV_per_atom": 11, "magnetic_order": "antiferromagnetic", "kind_of_order_is_decided_in_this_method": false}, "notes_on_the_results": {"notes": ["Every transition is moved up by 0.82 eV, which makes the least direct gap 1.90 eV, as in HSE06. That is also its band gap, to within 0.02 eV.", "The transition across r²SCAN+rVV10's least direct gap is weak: its Kane energy 2|p|²/m is 0.08 eV, as a mean over polarisations. The first transition at that point whose mean Kane energy is 1 eV or more lies 2.23 eV higher.", "Direct absorption that is under 1 per μm, but can still matter in a thick piece, begins at the least direct gap of 1.90 eV.", "Some polarisation reaches 1 per μm at 1.92 eV, and at 2.29 eV all of them do, a spread of 0.37 eV. The first polarisation lies at 38° from a and the last along c, 68° apart. In between, the strongest absorption falls back to 1.8 per μm, at 2.18 eV.", "Up to 9 eV, the mean ε₂, smoothed by 0.1 eV, has peaks of 1.9 at 2.7 eV and 6.5 at 7.9 eV.", "Light of 589 nm lies above the direct gap, so the index there is the real part of a complex one, which we haven't tested and which can change fast with the wavelength. The mean index rises by 0.0914 from 656 to 486 nm, for an Abbe number of 15.1, which doesn't count, since the crystal absorbs at or near those wavelengths.", "Sunlight (AM1.5G) offers 17.1 mA/cm² above the band gap of 1.89 eV, of which a film 500 nm thick on a mirror, with no reflection at its front, absorbs 13.1. With only the radiative loss of a perfect absorber with that gap, a film's efficiency would be 19.2%.", "The remaining notes are on the crystal's structure and ground state.", "The magnetic order is undecided, since the lowest states are too close to rank with confidence.", "The gap depends on the order: in r²SCAN+rVV10 and on the same k-points, another state, with a net moment of 4.0 μB per formula unit, has a gap that is 0.11 eV narrower."]}, "run_times": {"this_property": ["HSE06 single point with band energies, 2 runs (16 atoms, 18 k-points, bands at 8 k-points, spin-polarised): 18 to 19 min each on 32 vCPUs (Intel Xeon).", "PBEsol+U single point, with its SCF unconverged (16 atoms, 6 k-points, spin-polarised): 82 s on 4 vCPUs (Intel Xeon).", "PBEsol+U single point, 2 runs (16 atoms, 6 k-points, spin-polarised): 8 s to 3.2 min each on 4 vCPUs.", "PBEsol+U search for the lowest filling of the orbitals (16 atoms, 6 k-points, spin-polarised, light settings): 2.4 min on 4 vCPUs (Intel Xeon).", "r²SCAN+rVV10 single point with independent-particle optics, 2 runs (16 atoms, 84 k-points, spin-polarised): 2.2 min (1 k-point for the optics, 74 empty bands) and 23 min (130 empty bands, k·p interpolation between the k-points) on 16 vCPUs (Intel Xeon).", "Together these used 27 vCPU-hours."]}}